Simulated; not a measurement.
{"material": "amorphous Ti₀.₈Ta₀.₂O₂.₁ on GaN", "family": "amorphous insulators on GaN and silicon carbide", "design": {"channel": "GaN", "host": "Ti", "guest": "Ta", "share": 0.2, "nitrogen": 0}, "what": "one periodic stack of amorphous Ti₀.₈Ta₀.₂O₂.₁ and GaN(0001), with two interfaces", "formula": "Ga120Ta6Ti24H18N120O72", "method": "Quenched from the melt with the learned potential PET-MAD, and partly relaxed in r²SCAN with the channel's inner planes held. The barriers use this stack's line-up, HSE06 edges for the channel, and dielectric-dependent PBE0 edges for the vibrating glass. The channel is two mirrored halves, whose backs are capped with hydrogen and face each other across a gap.", "check_against_measurements": {"summary": "Barriers for holes were compared with 18 photoemission values from three groups, mostly of simple oxides on GaN. A change of insulator within one group's values was 0.63 eV off, against 1.03 eV for predicting no change, but among the metal oxides alone it was hardly better than predicting no change. Barriers for electrons failed the same check (1.6 eV off, no better than no change), and oxynitrides, the interface's own dipole and the other properties are unchecked.", "properties": {"barrier for holes": {"bar": "missed, with an error in a change of 0.63 eV, where 0.5 was allowed and predicting no change gives 1.03", "least_change_taken_as_resolved": "0.65 eV"}}, "failed": {"barrier for electrons": "an error in a change of 1.63 eV, against a bar of 0.50 and 1.60 for predicting no change"}}, "known_limit": "Against 12 measured cases on GaN and SiC, ten of this method's conduction edges were within about 0.8 eV, as often high as low. MgO's was about 3 eV too low, and that of an oxide of Al and Ti 1.5 eV too high. So a change in the barrier for electrons between insulators was no better than predicting none.", "caveats": ["By our own rule, a cell is partly crystallised if its cations' strongest Bragg peak is over half a perfect crystal's. Glassy ones have 0.15 to 0.4 of it, and some lie between.", "The hybrid's gaps of these glasses can miss those of real films by about 2 eV either way. Silica's is 9.9 eV against a measured 8.9 (Afanas'ev and Stesmans, 2000), and MgO's barriers on GaN are 2.3 eV for holes and 0.1 for electrons, against a measured 1.2 and 2.8 (Supardan and colleagues, 2019)."], "against_photoemission": "This very pair wasn't compared. In the check's TiO₂ on GaN, the insulator's conduction edge over the channel's valence edge is 0.53 eV above one group's measured value, and the barrier for holes is 0.34 eV above one group's measured value. This design may miss by another amount.", "quench_ps": 13.8, "partly_crystallised": false, "strongest_bragg_peak_of_the_cations": 0.355, "barriers_ev": {"electrons": 0.673, "holes": 1.04}, "r2scan_gap_at_one_k_point_ev": 2.367, "largest_force_left_ev_angstrom": 0.057, "structure_from_learned_potential": {"lattice_angstrom": [[9.567, 5.524, 0.0], [-9.567, 5.524, 0.0], [0.0, 0.0, 44.135]], "sites_fractional": [["Ga", 0.9973, 0.5037, 0.6337], ["Ga", 0.1675, 0.8353, 0.6355], ["Ga", 0.9937, 0.0007, 0.6358], ["Ga", 0.1617, 0.3356, 0.6352], ["Ga", 0.3284, 0.6669, 0.6344], ["Ga", 0.3251, 0.1651, 0.6374], ["Ga", 0.4973, 0.5031, 0.6361], ["Ga", 0.6652, 0.8338, 0.6351], ["Ga", 0.499, 0.0044, 0.6349], ["Ga", 0.6636, 0.3364, 0.6348], ["Ga", 0.8279, 0.6667, 0.6348], ["Ga", 0.8291, 0.1721, 0.6362], ["N", 0.1633, 0.6694, 0.6196], ["N", 0.3311, 0.004, 0.6209], ["N", 0.1625, 0.1676, 0.6215], ["N", 0.3299, 0.4996, 0.6211], ["N", 0.4977, 0.8354, 0.6218], ["N", 0.4923, 0.3322, 0.6226], ["N", 0.6631, 0.6667, 0.6197], ["N", 0.83, 0.0048, 0.6215], ["N", 0.6639, 0.1699, 0.6201], ["N", 0.8296, 0.5016, 0.6201], ["N", 0.9982, 0.8352, 0.6223], ["N", 0.9968, 0.3358, 0.6205], ["Ga", 0.1663, 0.6672, 0.5763], ["Ga", 0.3331, 0.0009, 0.577], ["Ga", 0.1666, 0.1668, 0.5773], ["Ga", 0.3331, 0.4996, 0.577], ["Ga", 0.4999, 0.8337, 0.5771], ["Ga", 0.4985, 0.3329, 0.5776], ["Ga", 0.6661, 0.6663, 0.5765], ["Ga", 0.833, 0.001, 0.5772], ["Ga", 0.6667, 0.1672, 0.5766], ["Ga", 0.8328, 0.5001, 0.5765], ["Ga", 1.0, 0.8335, 0.5774], ["Ga", 0.9995, 0.3333, 0.5767], ["N", 0.0, 0.5, 0.5624], ["N", 0.1667, 0.8333, 0.5624], ["N", 0.0, 0.0, 0.5624], ["N", 0.1667, 0.3333, 0.5624], ["N", 0.3333, 0.6667, 0.5624], ["N", 0.3333, 0.1667, 0.5624], ["N", 0.5, 0.5, 0.5624], ["N", 0.6667, 0.8333, 0.5624], ["N", 0.5, 0.0, 0.5624], ["N", 0.6667, 0.3333, 0.5624], ["N", 0.8333, 0.6667, 0.5624], ["N", 0.8333, 0.1667, 0.5624], ["Ga", 0.0, 0.5, 0.518], ["Ga", 0.1667, 0.8333, 0.518], ["Ga", 0.0, 0.0, 0.518], ["Ga", 0.1667, 0.3333, 0.518], ["Ga", 0.3333, 0.6667, 0.518], ["Ga", 0.3333, 0.1667, 0.518], ["Ga", 0.5, 0.5, 0.518], ["Ga", 0.6667, 0.8333, 0.518], ["Ga", 0.5, 0.0, 0.518], ["Ga", 0.6667, 0.3333, 0.518], ["Ga", 0.8333, 0.6667, 0.518], ["Ga", 0.8333, 0.1667, 0.518], ["N", 0.1667, 0.6667, 0.5035], ["N", 0.3333, 1.0, 0.5035], ["N", 0.1667, 0.1667, 0.5035], ["N", 0.3333, 0.5, 0.5035], ["N", 0.5, 0.8333, 0.5035], ["N", 0.5, 0.3333, 0.5035], ["N", 0.6667, 0.6667, 0.5035], ["N", 0.8333, 1.0, 0.5035], ["N", 0.6667, 0.1667, 0.5035], ["N", 0.8333, 0.5, 0.5035], ["N", 0.0, 0.8333, 0.5035], ["N", 1.0, 0.3333, 0.5035], ["Ga", 0.1667, 0.6667, 0.4592], ["Ga", 0.3333, 1.0, 0.4592], ["Ga", 0.1667, 0.1667, 0.4592], ["Ga", 0.3333, 0.5, 0.4592], ["Ga", 0.5, 0.8333, 0.4592], ["Ga", 0.5, 0.3333, 0.4592], ["Ga", 0.6667, 0.6667, 0.4592], ["Ga", 0.8333, 1.0, 0.4592], ["Ga", 0.6667, 0.1667, 0.4592], ["Ga", 0.8333, 0.5, 0.4592], ["Ga", 0.0, 0.8333, 0.4592], ["Ga", 1.0, 0.3333, 0.4592], ["N", 0.0, 0.5, 0.4447], ["N", 0.1667, 0.8333, 0.4447], ["N", 0.0, 0.0, 0.4447], ["N", 0.1667, 0.3333, 0.4447], ["N", 0.3333, 0.6667, 0.4447], ["N", 0.3333, 0.1667, 0.4447], ["N", 0.5, 0.5, 0.4447], ["N", 0.6667, 0.8333, 0.4447], ["N", 0.5, 0.0, 0.4447], ["N", 0.6667, 0.3333, 0.4447], ["N", 0.8333, 0.6667, 0.4447], ["N", 0.8333, 0.1667, 0.4447], ["Ga", 0.0, 0.5, 0.4003], ["Ga", 0.1667, 0.8333, 0.4003], ["Ga", 0.0, 0.0, 0.4003], ["Ga", 0.1667, 0.3333, 0.4003], ["Ga", 0.3333, 0.6667, 0.4003], ["Ga", 0.3333, 0.1667, 0.4003], ["Ga", 0.5, 0.5, 0.4003], ["Ga", 0.6667, 0.8333, 0.4003], ["Ga", 0.5, 0.0, 0.4003], ["Ga", 0.6667, 0.3333, 0.4003], ["Ga", 0.8333, 0.6667, 0.4003], ["Ga", 0.8333, 0.1667, 0.4003], ["N", 0.1667, 0.6667, 0.3858], ["N", 0.3333, 1.0, 0.3858], ["N", 0.1667, 0.1667, 0.3858], ["N", 0.3333, 0.5, 0.3858], ["N", 0.5, 0.8333, 0.3858], ["N", 0.5, 0.3333, 0.3858], ["N", 0.6667, 0.6667, 0.3858], ["N", 0.8333, 1.0, 0.3858], ["N", 0.6667, 0.1667, 0.3858], ["N", 0.8333, 0.5, 0.3858], ["N", 0.0, 0.8333, 0.3858], ["N", 1.0, 0.3333, 0.3858], ["H", 0.3333, 1.0, 0.3627], ["H", 0.1667, 0.1667, 0.3627], ["H", 0.3333, 0.5, 0.3627], ["H", 0.5, 0.8333, 0.3627], ["H", 0.6667, 0.6667, 0.3627], ["H", 0.6667, 0.1667, 0.3627], ["H", 0.8333, 0.5, 0.3627], ["H", 0.0, 0.8333, 0.3627], ["H", 1.0, 0.3333, 0.3627], ["Ga", 0.0042, 0.5074, 0.0027], ["Ga", 0.1703, 0.8383, 0.0012], ["Ga", 0.0032, 0.0075, 0.999], ["Ga", 0.1743, 0.3422, 0.0007], ["Ga", 0.3351, 0.6714, 0.0009], ["Ga", 0.3345, 0.1684, 0.0006], ["Ga", 0.5003, 0.505, 0.9984], ["Ga", 0.6694, 0.8375, 0.9992], ["Ga", 0.5021, 0.0026, 0.0008], ["Ga", 0.6699, 0.3382, 0.0009], ["Ga", 0.837, 0.6718, 0.0005], ["Ga", 0.8385, 0.1748, 0.9994], ["N", 0.1703, 0.6728, 0.0157], ["N", 0.3358, 0.0027, 0.0159], ["N", 0.1698, 0.1727, 0.0145], ["N", 0.3367, 0.5056, 0.0155], ["N", 0.5032, 0.8364, 0.0144], ["N", 0.5021, 0.3381, 0.0133], ["N", 0.6688, 0.6698, 0.0135], ["N", 0.8352, 0.0063, 0.0137], ["N", 0.6705, 0.17, 0.0141], ["N", 0.835, 0.5052, 0.0157], ["N", 0.0034, 0.8416, 0.0142], ["N", 0.0046, 0.3389, 0.0147], ["Ga", 0.1676, 0.6677, 0.0595], ["Ga", 0.3336, 0.0002, 0.0593], ["Ga", 0.1669, 0.1672, 0.0587], ["Ga", 0.3339, 0.5005, 0.0591], ["Ga", 0.5006, 0.8336, 0.0587], ["Ga", 0.5001, 0.3343, 0.0583], ["Ga", 0.6666, 0.6668, 0.0582], ["Ga", 0.8337, 0.0008, 0.0583], ["Ga", 0.6674, 0.1669, 0.0587], ["Ga", 0.8333, 0.5008, 0.0594], ["Ga", 0.0006, 0.8348, 0.0586], ["Ga", 0.0007, 0.3335, 0.059], ["N", 0.0, 0.5, 0.0733], ["N", 0.1667, 0.8333, 0.0733], ["N", 0.0, 0.0, 0.0733], ["N", 0.1667, 0.3333, 0.0733], ["N", 0.3333, 0.6667, 0.0733], ["N", 0.3333, 0.1667, 0.0733], ["N", 0.5, 0.5, 0.0733], ["N", 0.6667, 0.8333, 0.0733], ["N", 0.5, 0.0, 0.0733], ["N", 0.6667, 0.3333, 0.0733], ["N", 0.8333, 0.6667, 0.0733], ["N", 0.8333, 0.1667, 0.0733], ["Ga", 0.0, 0.5, 0.1177], ["Ga", 0.1667, 0.8333, 0.1177], ["Ga", 0.0, 0.0, 0.1177], ["Ga", 0.1667, 0.3333, 0.1177], ["Ga", 0.3333, 0.6667, 0.1177], ["Ga", 0.3333, 0.1667, 0.1177], ["Ga", 0.5, 0.5, 0.1177], ["Ga", 0.6667, 0.8333, 0.1177], ["Ga", 0.5, 0.0, 0.1177], ["Ga", 0.6667, 0.3333, 0.1177], ["Ga", 0.8333, 0.6667, 0.1177], ["Ga", 0.8333, 0.1667, 0.1177], ["N", 0.1667, 0.6667, 0.1322], ["N", 0.3333, 1.0, 0.1322], ["N", 0.1667, 0.1667, 0.1322], ["N", 0.3333, 0.5, 0.1322], ["N", 0.5, 0.8333, 0.1322], ["N", 0.5, 0.3333, 0.1322], ["N", 0.6667, 0.6667, 0.1322], ["N", 0.8333, 1.0, 0.1322], ["N", 0.6667, 0.1667, 0.1322], ["N", 0.8333, 0.5, 0.1322], ["N", 0.0, 0.8333, 0.1322], ["N", 1.0, 0.3333, 0.1322], ["Ga", 0.1667, 0.6667, 0.1765], ["Ga", 0.3333, 1.0, 0.1765], ["Ga", 0.1667, 0.1667, 0.1765], ["Ga", 0.3333, 0.5, 0.1765], ["Ga", 0.5, 0.8333, 0.1765], ["Ga", 0.5, 0.3333, 0.1765], ["Ga", 0.6667, 0.6667, 0.1765], ["Ga", 0.8333, 1.0, 0.1765], ["Ga", 0.6667, 0.1667, 0.1765], ["Ga", 0.8333, 0.5, 0.1765], ["Ga", 0.0, 0.8333, 0.1765], ["Ga", 1.0, 0.3333, 0.1765], ["N", 0.0, 0.5, 0.191], ["N", 0.1667, 0.8333, 0.191], ["N", 0.0, 0.0, 0.191], ["N", 0.1667, 0.3333, 0.191], ["N", 0.3333, 0.6667, 0.191], ["N", 0.3333, 0.1667, 0.191], ["N", 0.5, 0.5, 0.191], ["N", 0.6667, 0.8333, 0.191], ["N", 0.5, 0.0, 0.191], ["N", 0.6667, 0.3333, 0.191], ["N", 0.8333, 0.6667, 0.191], ["N", 0.8333, 0.1667, 0.191], ["Ga", 0.0, 0.5, 0.2354], ["Ga", 0.1667, 0.8333, 0.2354], ["Ga", 0.0, 0.0, 0.2354], ["Ga", 0.1667, 0.3333, 0.2354], ["Ga", 0.3333, 0.6667, 0.2354], ["Ga", 0.3333, 0.1667, 0.2354], ["Ga", 0.5, 0.5, 0.2354], ["Ga", 0.6667, 0.8333, 0.2354], ["Ga", 0.5, 0.0, 0.2354], ["Ga", 0.6667, 0.3333, 0.2354], ["Ga", 0.8333, 0.6667, 0.2354], ["Ga", 0.8333, 0.1667, 0.2354], ["N", 0.1667, 0.6667, 0.2499], ["N", 0.3333, 1.0, 0.2499], ["N", 0.1667, 0.1667, 0.2499], ["N", 0.3333, 0.5, 0.2499], ["N", 0.5, 0.8333, 0.2499], ["N", 0.5, 0.3333, 0.2499], ["N", 0.6667, 0.6667, 0.2499], ["N", 0.8333, 1.0, 0.2499], ["N", 0.6667, 0.1667, 0.2499], ["N", 0.8333, 0.5, 0.2499], ["N", 0.0, 0.8333, 0.2499], ["N", 1.0, 0.3333, 0.2499], ["H", 0.3333, 1.0, 0.273], ["H", 0.1667, 0.1667, 0.273], ["H", 0.3333, 0.5, 0.273], ["H", 0.5, 0.8333, 0.273], ["H", 0.6667, 0.6667, 0.273], ["H", 0.6667, 0.1667, 0.273], ["H", 0.8333, 0.5, 0.273], ["H", 0.0, 0.8333, 0.273], ["H", 1.0, 0.3333, 0.273], ["Ti", 0.7816, 0.6519, 0.7722], ["O", 0.8062, 0.6471, 0.6762], ["O", 0.6885, 0.727, 0.7866], ["Ti", 0.4063, 0.0023, 0.8712], ["O", 0.7473, 0.321, 0.8462], ["O", 0.1186, 0.1139, 0.7412], ["Ti", 0.0063, 0.6874, 0.9388], ["Ti", 0.9817, 0.3588, 0.703], ["O", 0.5767, 0.6555, 0.8484], ["Ti", 0.1078, 0.9652, 0.7665], ["O", 0.2491, 0.4852, 0.8431], ["O", 0.0145, 0.6699, 0.7189], ["O", 0.7516, 0.0144, 0.8999], ["O", 0.2195, 0.5223, 0.8977], ["O", 0.9951, 0.0426, 0.7907], ["O", 0.4143, 0.0907, 0.9046], ["O", 0.2376, 0.0373, 0.7953], ["O", 0.0566, 0.8152, 0.9051], ["O", 0.6107, 0.198, 0.7912], ["O", 0.1277, 0.3099, 0.6768], ["Ti", 0.0302, 0.2003, 0.9402], ["O", 0.1649, 0.3397, 0.7826], ["O", 0.6489, 0.047, 0.7346], ["O", 0.3194, 0.1303, 0.96], ["O", 0.8273, 0.3641, 0.721], ["Ti", 0.5187, 0.8536, 0.7378], ["Ti", 0.0213, 0.1928, 0.7652], ["Ti", 0.8517, 0.3741, 0.9395], ["O", 0.7829, 0.285, 0.9005], ["Ti", 0.3039, 0.4105, 0.8105], ["O", 0.5457, 0.8863, 0.7801], ["Ti", 0.2159, 0.3674, 0.8773], ["O", 0.3227, 0.6534, 0.9593], ["O", 0.5076, 0.0423, 0.6759], ["Ta", 0.6104, 0.3376, 0.8194], ["O", 0.7374, 0.5984, 0.7311], ["Ta", 0.583, 0.5668, 0.886], ["O", 0.4185, 0.5779, 0.7945], ["Ta", 0.041, 0.7962, 0.8641], ["O", 0.0021, 0.5257, 0.9609], ["O", 0.9132, 0.1714, 0.8477], ["Ta", 0.7614, 0.1475, 0.8717], ["O", 0.8547, 0.1712, 0.7804], ["Ti", 0.3487, 0.541, 0.9362], ["O", 0.3865, 0.419, 0.8937], ["Ti", 0.3413, 0.0017, 0.9415], ["Ti", 0.2916, 0.1379, 0.8298], ["O", 0.7068, 0.3458, 0.9599], ["O", 0.4106, 0.7629, 0.8358], ["O", 0.5606, 0.7262, 0.7278], ["O", 0.2804, 0.1312, 0.6807], ["Ti", 0.1863, 0.6683, 0.7016], ["Ti", 0.9116, 0.0191, 0.8286], ["O", 0.9691, 0.9111, 0.8476], ["Ti", 0.1063, 0.157, 0.6993], ["O", 0.8175, 0.2069, 0.6768], ["O", 0.1316, 0.6888, 0.8527], ["Ta", 0.5539, 0.7481, 0.8152], ["Ti", 0.6694, 0.8365, 0.9185], ["O", 0.0712, 0.2296, 0.9004], ["O", 0.9667, 0.7887, 0.7739], ["O", 0.8733, 0.6891, 0.9593], ["O", 0.4223, 0.3238, 0.808], ["O", 0.1277, 0.5031, 0.7223], ["O", 0.4603, 0.1686, 0.8434], ["O", 0.2124, 0.9533, 0.7352], ["O", 0.7273, 0.9259, 0.8251], ["O", 0.4817, 0.9979, 0.9595], ["O", 0.6669, 0.346, 0.6767], ["O", 0.0053, 0.0467, 0.958], ["O", 0.2074, 0.2374, 0.843], ["O", 0.8825, 0.2263, 0.9561], ["O", 0.5841, 0.0377, 0.8576], ["O", 0.7431, 0.7412, 0.9008], ["O", 0.7258, 0.4895, 0.7938], ["O", 0.4706, 0.5128, 0.9576], ["O", 0.8732, 0.6254, 0.859], ["Ti", 0.67, 0.0868, 0.7761], ["O", 0.68, 0.8495, 0.9579], ["O", 0.2095, 0.8449, 0.6763], ["Ti", 0.8542, 0.5514, 0.7053], ["O", 0.6146, 0.4521, 0.8535], ["O", 0.1817, 0.3533, 0.9573], ["O", 0.4962, 0.1598, 0.7219], ["Ta", 0.3374, 0.0102, 0.703], ["Ti", 0.2746, 0.6701, 0.8658], ["O", 0.354, 0.8293, 0.7215], ["O", 0.4962, 0.6781, 0.908], ["O", 0.9203, 0.5338, 0.9107], ["Ti", 0.6457, 0.666, 0.6977], ["O", 0.6615, 0.4712, 0.9065], ["O", 0.5103, 0.5262, 0.6774], ["O", 0.6853, 0.8157, 0.6753], ["O", 0.1762, 0.8307, 0.9582], ["O", 0.345, 0.8294, 0.8893], ["Ti", 0.6616, 0.2099, 0.6999], ["O", 0.9934, 0.0141, 0.6779], ["Ti", 0.7767, 0.4555, 0.8789], ["O", 0.2911, 0.6457, 0.6746], ["O", 0.2293, 0.9664, 0.8541], ["O", 0.9835, 0.211, 0.7239], ["O", 0.9966, 0.5144, 0.6756]]}, "structure_after_r2scan": {"lattice_angstrom": [[9.567, 5.524, 0.0], [-9.567, 5.524, 0.0], [0.0, 0.0, 44.135]], "sites_fractional": [["Ga", 0.9977, 0.4993, 0.6336], ["Ga", 0.1683, 0.8314, 0.6357], ["Ga", 0.9942, 0.9968, 0.635], ["Ga", 0.1624, 0.3315, 0.6356], ["Ga", 0.3286, 0.6626, 0.6346], ["Ga", 0.3259, 0.1608, 0.6378], ["Ga", 0.498, 0.4992, 0.6359], ["Ga", 0.6657, 0.8295, 0.6358], ["Ga", 0.5001, 0.0006, 0.6349], ["Ga", 0.6642, 0.3329, 0.635], ["Ga", 0.829, 0.6633, 0.635], ["Ga", 0.8292, 0.1675, 0.6364], ["N", 0.1637, 0.6657, 0.6197], ["N", 0.3321, 0.0006, 0.6212], ["N", 0.1639, 0.1642, 0.6217], ["N", 0.3303, 0.4958, 0.6212], ["N", 0.4983, 0.8315, 0.622], ["N", 0.4931, 0.3282, 0.6227], ["N", 0.6642, 0.6635, 0.6199], ["N", 0.8297, 0.0005, 0.6216], ["N", 0.6649, 0.1672, 0.6203], ["N", 0.8301, 0.4981, 0.6203], ["N", 0.9992, 0.8315, 0.6222], ["N", 0.9973, 0.3315, 0.6208], ["Ga", 0.1663, 0.6669, 0.5763], ["Ga", 0.3333, 0.0007, 0.5771], ["Ga", 0.167, 0.1667, 0.5773], ["Ga", 0.333, 0.4992, 0.5771], ["Ga", 0.5001, 0.8332, 0.5773], ["Ga", 0.4986, 0.3323, 0.5777], ["Ga", 0.6663, 0.6662, 0.5766], ["Ga", 0.8326, 0.0004, 0.5772], ["Ga", 0.6669, 0.167, 0.5767], ["Ga", 0.8328, 0.4998, 0.5765], ["Ga", 0.0001, 0.8329, 0.5774], ["Ga", 0.9996, 0.3328, 0.5769], ["N", 0.0, 0.5, 0.5624], ["N", 0.1667, 0.8333, 0.5624], ["N", 0.0, 0.0, 0.5624], ["N", 0.1667, 0.3333, 0.5624], ["N", 0.3333, 0.6667, 0.5624], ["N", 0.3333, 0.1667, 0.5624], ["N", 0.5, 0.5, 0.5624], ["N", 0.6667, 0.8333, 0.5624], ["N", 0.5, 0.0, 0.5624], ["N", 0.6667, 0.3333, 0.5624], ["N", 0.8333, 0.6667, 0.5624], ["N", 0.8333, 0.1667, 0.5624], ["Ga", 0.0, 0.5, 0.518], ["Ga", 0.1667, 0.8333, 0.518], ["Ga", 0.0, 0.0, 0.518], ["Ga", 0.1667, 0.3333, 0.518], ["Ga", 0.3333, 0.6667, 0.518], ["Ga", 0.3333, 0.1667, 0.518], ["Ga", 0.5, 0.5, 0.518], ["Ga", 0.6667, 0.8333, 0.518], ["Ga", 0.5, 0.0, 0.518], ["Ga", 0.6667, 0.3333, 0.518], ["Ga", 0.8333, 0.6667, 0.518], ["Ga", 0.8333, 0.1667, 0.518], ["N", 0.1667, 0.6667, 0.5035], ["N", 0.3333, 1.0, 0.5035], ["N", 0.1667, 0.1667, 0.5035], ["N", 0.3333, 0.5, 0.5035], ["N", 0.5, 0.8333, 0.5035], ["N", 0.5, 0.3333, 0.5035], ["N", 0.6667, 0.6667, 0.5035], ["N", 0.8333, 1.0, 0.5035], ["N", 0.6667, 0.1667, 0.5035], ["N", 0.8333, 0.5, 0.5035], ["N", 0.0, 0.8333, 0.5035], ["N", 1.0, 0.3333, 0.5035], ["Ga", 0.1667, 0.6667, 0.4592], ["Ga", 0.3333, 1.0, 0.4592], ["Ga", 0.1667, 0.1667, 0.4592], ["Ga", 0.3333, 0.5, 0.4592], ["Ga", 0.5, 0.8333, 0.4592], ["Ga", 0.5, 0.3333, 0.4592], ["Ga", 0.6667, 0.6667, 0.4592], ["Ga", 0.8333, 1.0, 0.4592], ["Ga", 0.6667, 0.1667, 0.4592], ["Ga", 0.8333, 0.5, 0.4592], ["Ga", 0.0, 0.8333, 0.4592], ["Ga", 1.0, 0.3333, 0.4592], ["N", 0.0, 0.5, 0.4447], ["N", 0.1667, 0.8333, 0.4447], ["N", 0.0, 0.0, 0.4447], ["N", 0.1667, 0.3333, 0.4447], ["N", 0.3333, 0.6667, 0.4447], ["N", 0.3333, 0.1667, 0.4447], ["N", 0.5, 0.5, 0.4447], ["N", 0.6667, 0.8333, 0.4447], ["N", 0.5, 0.0, 0.4447], ["N", 0.6667, 0.3333, 0.4447], ["N", 0.8333, 0.6667, 0.4447], ["N", 0.8333, 0.1667, 0.4447], ["Ga", 0.0, 0.5, 0.4003], ["Ga", 0.1667, 0.8333, 0.4003], ["Ga", 0.0, 0.0, 0.4003], ["Ga", 0.1667, 0.3333, 0.4003], ["Ga", 0.3333, 0.6667, 0.4003], ["Ga", 0.3333, 0.1667, 0.4003], ["Ga", 0.5, 0.5, 0.4003], ["Ga", 0.6667, 0.8333, 0.4003], ["Ga", 0.5, 0.0, 0.4003], ["Ga", 0.6667, 0.3333, 0.4003], ["Ga", 0.8333, 0.6667, 0.4003], ["Ga", 0.8333, 0.1667, 0.4003], ["N", 0.1667, 0.6667, 0.3858], ["N", 0.3333, 1.0, 0.3858], ["N", 0.1667, 0.1667, 0.3858], ["N", 0.3333, 0.5, 0.3858], ["N", 0.5, 0.8333, 0.3858], ["N", 0.5, 0.3333, 0.3858], ["N", 0.6667, 0.6667, 0.3858], ["N", 0.8333, 1.0, 0.3858], ["N", 0.6667, 0.1667, 0.3858], ["N", 0.8333, 0.5, 0.3858], ["N", 0.0, 0.8333, 0.3858], ["N", 1.0, 0.3333, 0.3858], ["H", 0.3333, 1.0, 0.3627], ["H", 0.1667, 0.1667, 0.3627], ["H", 0.3333, 0.5, 0.3627], ["H", 0.5, 0.8333, 0.3627], ["H", 0.6667, 0.6667, 0.3627], ["H", 0.6667, 0.1667, 0.3627], ["H", 0.8333, 0.5, 0.3627], ["H", 0.0, 0.8333, 0.3627], ["H", 1.0, 0.3333, 0.3627], ["Ga", 0.0042, 0.5043, 0.0026], ["Ga", 0.1693, 0.835, 0.0009], ["Ga", 0.0039, 0.0049, 0.9996], ["Ga", 0.1734, 0.3394, 0.0005], ["Ga", 0.3357, 0.6685, 0.0002], ["Ga", 0.3349, 0.1665, 0.0005], ["Ga", 0.4995, 0.5014, 0.9983], ["Ga", 0.6698, 0.8342, 0.9993], ["Ga", 0.5021, 0.0001, 0.001], ["Ga", 0.6707, 0.3357, 0.001], ["Ga", 0.837, 0.6688, 0.0004], ["Ga", 0.8386, 0.1714, 0.9998], ["N", 0.171, 0.6704, 0.0153], ["N", 0.3351, 0.0002, 0.0157], ["N", 0.1705, 0.1711, 0.0146], ["N", 0.3365, 0.5032, 0.0153], ["N", 0.5035, 0.8336, 0.0143], ["N", 0.5027, 0.3357, 0.0134], ["N", 0.6685, 0.6663, 0.0135], ["N", 0.8354, 0.0032, 0.0139], ["N", 0.6706, 0.1674, 0.0143], ["N", 0.8358, 0.503, 0.0157], ["N", 0.0033, 0.8384, 0.0143], ["N", 0.0046, 0.3364, 0.0149], ["Ga", 0.1679, 0.6676, 0.0592], ["Ga", 0.3334, 0.9999, 0.0592], ["Ga", 0.1672, 0.1673, 0.0587], ["Ga", 0.3338, 0.5003, 0.0589], ["Ga", 0.5004, 0.8331, 0.0586], ["Ga", 0.5002, 0.334, 0.0582], ["Ga", 0.6665, 0.6662, 0.0582], ["Ga", 0.8334, 0.0004, 0.0584], ["Ga", 0.6674, 0.1665, 0.0587], ["Ga", 0.8334, 0.5006, 0.0593], ["Ga", 0.0006, 0.8343, 0.0587], ["Ga", 0.0008, 0.3334, 0.059], ["N", 0.0, 0.5, 0.0733], ["N", 0.1667, 0.8333, 0.0733], ["N", 0.0, 0.0, 0.0733], ["N", 0.1667, 0.3333, 0.0733], ["N", 0.3333, 0.6667, 0.0733], ["N", 0.3333, 0.1667, 0.0733], ["N", 0.5, 0.5, 0.0733], ["N", 0.6667, 0.8333, 0.0733], ["N", 0.5, 0.0, 0.0733], ["N", 0.6667, 0.3333, 0.0733], ["N", 0.8333, 0.6667, 0.0733], ["N", 0.8333, 0.1667, 0.0733], ["Ga", 0.0, 0.5, 0.1177], ["Ga", 0.1667, 0.8333, 0.1177], ["Ga", 0.0, 0.0, 0.1177], ["Ga", 0.1667, 0.3333, 0.1177], ["Ga", 0.3333, 0.6667, 0.1177], ["Ga", 0.3333, 0.1667, 0.1177], ["Ga", 0.5, 0.5, 0.1177], ["Ga", 0.6667, 0.8333, 0.1177], ["Ga", 0.5, 0.0, 0.1177], ["Ga", 0.6667, 0.3333, 0.1177], ["Ga", 0.8333, 0.6667, 0.1177], ["Ga", 0.8333, 0.1667, 0.1177], ["N", 0.1667, 0.6667, 0.1322], ["N", 0.3333, 1.0, 0.1322], ["N", 0.1667, 0.1667, 0.1322], ["N", 0.3333, 0.5, 0.1322], ["N", 0.5, 0.8333, 0.1322], ["N", 0.5, 0.3333, 0.1322], ["N", 0.6667, 0.6667, 0.1322], ["N", 0.8333, 1.0, 0.1322], ["N", 0.6667, 0.1667, 0.1322], ["N", 0.8333, 0.5, 0.1322], ["N", 0.0, 0.8333, 0.1322], ["N", 1.0, 0.3333, 0.1322], ["Ga", 0.1667, 0.6667, 0.1765], ["Ga", 0.3333, 1.0, 0.1765], ["Ga", 0.1667, 0.1667, 0.1765], ["Ga", 0.3333, 0.5, 0.1765], ["Ga", 0.5, 0.8333, 0.1765], ["Ga", 0.5, 0.3333, 0.1765], ["Ga", 0.6667, 0.6667, 0.1765], ["Ga", 0.8333, 1.0, 0.1765], ["Ga", 0.6667, 0.1667, 0.1765], ["Ga", 0.8333, 0.5, 0.1765], ["Ga", 0.0, 0.8333, 0.1765], ["Ga", 1.0, 0.3333, 0.1765], ["N", 0.0, 0.5, 0.191], ["N", 0.1667, 0.8333, 0.191], ["N", 0.0, 0.0, 0.191], ["N", 0.1667, 0.3333, 0.191], ["N", 0.3333, 0.6667, 0.191], ["N", 0.3333, 0.1667, 0.191], ["N", 0.5, 0.5, 0.191], ["N", 0.6667, 0.8333, 0.191], ["N", 0.5, 0.0, 0.191], ["N", 0.6667, 0.3333, 0.191], ["N", 0.8333, 0.6667, 0.191], ["N", 0.8333, 0.1667, 0.191], ["Ga", 0.0, 0.5, 0.2354], ["Ga", 0.1667, 0.8333, 0.2354], ["Ga", 0.0, 0.0, 0.2354], ["Ga", 0.1667, 0.3333, 0.2354], ["Ga", 0.3333, 0.6667, 0.2354], ["Ga", 0.3333, 0.1667, 0.2354], ["Ga", 0.5, 0.5, 0.2354], ["Ga", 0.6667, 0.8333, 0.2354], ["Ga", 0.5, 0.0, 0.2354], ["Ga", 0.6667, 0.3333, 0.2354], ["Ga", 0.8333, 0.6667, 0.2354], ["Ga", 0.8333, 0.1667, 0.2354], ["N", 0.1667, 0.6667, 0.2499], ["N", 0.3333, 1.0, 0.2499], ["N", 0.1667, 0.1667, 0.2499], ["N", 0.3333, 0.5, 0.2499], ["N", 0.5, 0.8333, 0.2499], ["N", 0.5, 0.3333, 0.2499], ["N", 0.6667, 0.6667, 0.2499], ["N", 0.8333, 1.0, 0.2499], ["N", 0.6667, 0.1667, 0.2499], ["N", 0.8333, 0.5, 0.2499], ["N", 0.0, 0.8333, 0.2499], ["N", 1.0, 0.3333, 0.2499], ["H", 0.3333, 1.0, 0.273], ["H", 0.1667, 0.1667, 0.273], ["H", 0.3333, 0.5, 0.273], ["H", 0.5, 0.8333, 0.273], ["H", 0.6667, 0.6667, 0.273], ["H", 0.6667, 0.1667, 0.273], ["H", 0.8333, 0.5, 0.273], ["H", 0.0, 0.8333, 0.273], ["H", 1.0, 0.3333, 0.273], ["Ti", 0.776, 0.6197, 0.7718], ["O", 0.8096, 0.6408, 0.6764], ["O", 0.6886, 0.7004, 0.7872], ["Ti", 0.3954, 0.9705, 0.8712], ["O", 0.7386, 0.2888, 0.8474], ["O", 0.0943, 0.0725, 0.7395], ["Ti", 0.0029, 0.6742, 0.9382], ["Ti", 0.9888, 0.3508, 0.7028], ["O", 0.5909, 0.6479, 0.8477], ["Ti", 0.0993, 0.933, 0.7654], ["O", 0.2361, 0.452, 0.8418], ["O", 0.0153, 0.6585, 0.7188], ["O", 0.7514, 0.9955, 0.9014], ["O", 0.2184, 0.5005, 0.8968], ["O", 0.993, 0.0139, 0.7904], ["O", 0.4019, 0.0618, 0.9042], ["O", 0.2281, 0.0021, 0.7947], ["O", 0.0462, 0.7926, 0.9033], ["O", 0.6106, 0.1549, 0.7944], ["O", 0.1273, 0.3003, 0.6772], ["Ti", 0.0285, 0.1892, 0.9402], ["O", 0.1662, 0.3081, 0.7815], ["O", 0.654, 0.0155, 0.7396], ["O", 0.3215, 0.1291, 0.9599], ["O", 0.8311, 0.3541, 0.7211], ["Ti", 0.5154, 0.8299, 0.7373], ["Ti", 0.0155, 0.1656, 0.7642], ["Ti", 0.8501, 0.3621, 0.9397], ["O", 0.7835, 0.2648, 0.9016], ["Ti", 0.2967, 0.3738, 0.8103], ["O", 0.5142, 0.8355, 0.7792], ["Ti", 0.2143, 0.343, 0.8766], ["O", 0.3249, 0.6465, 0.9587], ["O", 0.5112, 0.0343, 0.676], ["Ta", 0.6023, 0.303, 0.8187], ["O", 0.7355, 0.5778, 0.7308], ["Ta", 0.5829, 0.548, 0.8845], ["O", 0.4174, 0.542, 0.795], ["Ta", 0.0274, 0.7702, 0.8623], ["O", 0.003, 0.5164, 0.9608], ["O", 0.9018, 0.1346, 0.8481], ["Ta", 0.7561, 0.1247, 0.8724], ["O", 0.8593, 0.1478, 0.7824], ["Ti", 0.3461, 0.5304, 0.9356], ["O", 0.3872, 0.4, 0.8916], ["Ti", 0.3375, 0.9947, 0.9424], ["Ti", 0.2843, 0.1048, 0.8287], ["O", 0.7067, 0.3375, 0.9602], ["O", 0.4004, 0.7262, 0.835], ["O", 0.5601, 0.7016, 0.7287], ["O", 0.2827, 0.1226, 0.6816], ["Ti", 0.1879, 0.6611, 0.7014], ["Ti", 0.8942, 0.9887, 0.8254], ["O", 0.945, 0.8781, 0.8457], ["Ti", 0.1071, 0.1425, 0.6988], ["O", 0.817, 0.1938, 0.6775], ["O", 0.1161, 0.6605, 0.8508], ["Ta", 0.544, 0.7171, 0.8129], ["Ti", 0.6691, 0.8157, 0.9185], ["O", 0.0695, 0.2107, 0.9005], ["O", 0.9613, 0.7558, 0.7739], ["O", 0.8726, 0.6781, 0.9592], ["O", 0.417, 0.2874, 0.8068], ["O", 0.1293, 0.495, 0.7225], ["O", 0.4516, 0.1322, 0.8426], ["O", 0.2177, 0.9391, 0.7353], ["O", 0.7083, 0.9196, 0.8161], ["O", 0.4783, 0.9897, 0.96], ["O", 0.6712, 0.3398, 0.6771], ["O", 0.0088, 0.0392, 0.9585], ["O", 0.2092, 0.2126, 0.8429], ["O", 0.8819, 0.2155, 0.9571], ["O", 0.577, 0.0056, 0.8605], ["O", 0.742, 0.7191, 0.9014], ["O", 0.7179, 0.4528, 0.7928], ["O", 0.4626, 0.4965, 0.9576], ["O", 0.8602, 0.5972, 0.8594], ["Ti", 0.6694, 0.0393, 0.7819], ["O", 0.6786, 0.8319, 0.9581], ["O", 0.2107, 0.8363, 0.6764], ["Ti", 0.8562, 0.5389, 0.7045], ["O", 0.6065, 0.4207, 0.8525], ["O", 0.1766, 0.3455, 0.9573], ["O", 0.5035, 0.1445, 0.7232], ["Ta", 0.3432, 0.0001, 0.7032], ["Ti", 0.2589, 0.6378, 0.8634], ["O", 0.3559, 0.8188, 0.7204], ["O", 0.4969, 0.6579, 0.9074], ["O", 0.9134, 0.5156, 0.9111], ["Ti", 0.6465, 0.6538, 0.6974], ["O", 0.6528, 0.446, 0.9059], ["O", 0.5115, 0.5136, 0.6773], ["O", 0.6818, 0.8058, 0.6761], ["O", 0.1724, 0.8241, 0.9581], ["O", 0.3312, 0.796, 0.8873], ["Ti", 0.6678, 0.2041, 0.7], ["O", 0.9923, 0.004, 0.6772], ["Ti", 0.7674, 0.4273, 0.8787], ["O", 0.2901, 0.6338, 0.6746], ["O", 0.217, 0.9383, 0.854], ["O", 0.9901, 0.2037, 0.7241], ["O", 0.9961, 0.503, 0.6755]]}, "definitions": "The barrier for holes is the channel's valence edge less the insulator's, and that for electrons is the insulator's conduction edge less the channel's. By our own rule, the glass's valence edge passes over one filled level for every 20 anions, which in oxides usually puts it 0.2 to 0.7 eV under the highest, and with nitrogen can put it further. Its conduction edge passes over up to as many empty levels that are spread over fewer than ten atoms.", "run_times": ["r²SCAN and HSE06 on the channel's crystal (4 atoms): 11 s on 16 vCPUs (Intel Xeon).", "melt, quench and vibrations of the glass with PET-MAD, 6 runs (93 atoms): 1,829 to 2,070 s each on 4 vCPUs (AMD EPYC).", "r²SCAN relaxation of the glass in the DFT code, 6 runs (93 atoms): 192 to 493 s each on 16 vCPUs (AMD EPYC, Intel Xeon).", "levels of the glass in the DFT code, once with HSE06 and twice with dielectric-dependent PBE0, 6 runs (93 atoms): 245 to 669 s each on 16 vCPUs (AMD EPYC, Intel Xeon).", "melt and quench of the insulator on the channel with PET-MAD, 10 runs (270 atoms): 839 to 1,873 s each on 16 vCPUs (AMD EPYC, Intel Xeon).", "r²SCAN relaxation of the stack in the DFT code, 10 runs (360 atoms): 321 to 959 s each on 16 vCPUs (AMD EPYC, Intel Xeon)."]}